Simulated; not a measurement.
{"formula": "Sn2GeF8", "space_group": "C2/m", "property": "surface energy and band edges", "of": {"face": "(1 0 0)", "termination": "Sn, with 3 F at 0.27 Å beneath it as cut"}, "method": {"name": "r²SCAN+rVV10 on a slab, with HSE06 for the band edges that are marked so", "program": "dft", "known_error": "In our tests on ten faces, ionisation energies were on average 0.4 eV off in HSE06 and 0.8 in r²SCAN, and up to 1.1 and 1.7 too low (MgO), and seven faces' affinities 0.3 and 0.4 eV off on average, and up to 0.9 and 1.2; the surface energy is untested."}, "notes": ["The band edges are the crystal's own, and leave out the face's states in the gap.", "Layers, chains or molecules can stay where the learned potential left them, with forces under the limit, so the outer atoms' moves are unsure.", "The cut breaks 5.3 Sn–F (2.39 Å) bonds per nm², for the two new faces together.", "The slab is bare and stoichiometric. A learned potential (PET-OMat) chose its cut and starting positions, from which r²SCAN+rVV10 relaxed it, with its middle held. A reconstruction may have been missed.", "The values leave out spin–orbit coupling.", "The remaining notes are on the crystal's structure and ground state.", "The gap of a halide in r²SCAN+rVV10 is typically 25 to 35% too narrow, by our tests."], "values": {"surface_energy_J_per_m2": 0.24, "ionisation_energy_eV": 6.74, "electron_affinity_eV": 2.6, "ionisation_energy_hse06_eV": 7.14, "electron_affinity_hse06_eV": 2.23, "gap_at_face_eV": 4.0, "empty_surface_states_below_conduction_bottom_eV": 0.15, "tensile_surface_stress_averaged_over_directions_N_per_m": 0.5, "outer_atoms_move_out_from_slab_middle_A": {"Sn": 0.04}}, "structure": {"cell": {"a": 9.406, "b": 7.13, "c": 5.32, "beta": 105.67}, "sites": [["Sn", "4i", 0.355, 0, 0.7097], ["Ge", "2a", 0, 0, 0], ["F", "4i", 0.1148, 0, 0.7795], ["F", "4i", 0.3999, 0, 0.1167], ["F", "8j", 0.1152, 0.1785, 0.1966]], "relaxed_in": "r²SCAN+rVV10", "starting_structure": "a calculated one from the Alexandria database", "slab": {"atoms": 55, "thickness_A": 22.6, "surface_cell": {"a": 5.32, "b": 7.13, "gamma": 90.0}}}, "ground_state": {"method": "r²SCAN+rVV10", "program": "dft", "energy_above_hull_meV_per_atom": 24, "magnetic_order": "none"}, "run_times": {"this_property": ["The learned potential PET-OMat, first guess at the structure, which DFT may not use (11 atoms): 10 s on 4 vCPUs (AMD EPYC).", "The learned potential PET-OMat, screening and relaxations of candidate slabs, 3 runs (at most 128 atoms): from 50 s (1 face) to 6.0 min (12 faces) on 16 vCPUs (AMD EPYC), summing to 7.7 min.", "r²SCAN+rVV10 relaxation in a fixed cell, 6 runs (cell with vacuum): from 12 s (33 atoms, 9 k-points, 5 steps) to 29 s (55 atoms, 12 k-points, 6 steps) on 16 vCPUs (AMD EPYC), summing to 2.0 min.", "r²SCAN+rVV10 single point, 6 runs (cell with vacuum): from 9 s (33 atoms, 12 k-points) to 18 s (55 atoms, 9 k-points) on 16 vCPUs, summing to 79 s.", "r²SCAN+rVV10 single point, 6 runs: from 8 s (11 atoms, 63 k-points) to 20 s (33 atoms, 4 k-points, cell with vacuum) on 4 vCPUs, summing to 83 s.", "r²SCAN+rVV10 single point with band energies, 3 runs (cell with vacuum): from 30 s (55 atoms, 9 k-points, bands at 13 k-points) to 36 s (55 atoms, 12 k-points, bands at 22 k-points) on 16 vCPUs (AMD EPYC), summing to 99 s.", "r²SCAN+rVV10 single point with band energies, 2 runs (11 atoms, bands at 1 k-point): 7 s (36 k-points) and 7 s (48 k-points) on 4 vCPUs (AMD EPYC).", "HSE06 single point with band energies (11 atoms, 36 k-points, bands at 6 k-points): 17 s on 16 vCPUs (AMD EPYC).", "HSE06 single point, 3 runs (33 atoms, cell with vacuum): from 24 s (4 k-points) to 34 s (6 k-points) on 16 vCPUs (AMD EPYC), summing to 92 s.", "Together these used 4.0 vCPU-hours.", "These runs were for 3 cuts of its faces together."]}}